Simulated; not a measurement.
{"formula": "Zr4InC2Sb", "space_group": "P-6m2", "property": "plasma frequency and Fermi velocity", "method": {"name": "r²SCAN", "program": "The DFT code and BoltzTraP2 26.3.1", "known_error": "In our tests on 28 metals, its plasma frequencies missed the measured ones by 13% in the median and were mostly too high, most of all in the magnets Fe and FeSn, at 1.7 and 2.6 times the measured."}, "notes": ["BoltzTraP2 interpolated the bands from 1827 irreducible k-points. The sums over the Fermi surface are at 300 K, without spin–orbit coupling. The plasma frequency is Drude's, unscreened. All electrons are taken to have one mean free path λ, which isn't calculated. Correlations that make electrons heavier are left out."], "values": {"plasma_frequency_eV": 4.14, "rms_fermi_velocity_1e5_m_per_s": 5.91, "resistivity_times_mean_free_path_1e-16_ohm_m2": 17.1, "lowest_plasma_frequency_eV": 2.25, "highest_plasma_frequency_eV": 4.82, "resistivity_times_mean_free_path_along_best_axis_1e-16_ohm_m2": 12.8, "resistivity_times_mean_free_path_along_worst_axis_1e-16_ohm_m2": 53.8}, "structure": {"cell": {"a": 3.4, "c": 14.556}, "sites": [["Zr", "2g", 0, 0, 0.341], ["Zr", "2h", "1/3", "2/3", 0.1719], ["In", "1a", 0, 0, 0], ["C", "2i", "2/3", "1/3", 0.2558], ["Sb", "1d", "1/3", "2/3", 0.5]], "relaxed_in": "r²SCAN", "starting_structure": "a calculated one from the Open Quantum Materials Database"}, "ground_state": {"method": "r²SCAN", "program": "dft", "energy_above_hull_meV_per_atom": 28, "magnetic_order": "none"}, "notes_on_the_results": {"notes": ["The plasma frequency is 4.82 eV in the ab plane and 2.25 along c, with a root mean square of 4.14. On their own k-mesh, these sums have 0.34 states per eV and atom at the Fermi level.", "The resistivity times λ is 12.8 × 10⁻¹⁶ Ω m² in the ab plane and 53.8 along c, with a harmonic mean of 17.1."]}, "run_times": {"this_property": ["r²SCAN single point with band energies, 2 runs (8 atoms, 432 k-points): 13 s (bands at 72 k-points) and 23 s (bands at 120 k-points) on 4 vCPUs (AMD EPYC).", "r²SCAN single point with band energies, 7 runs (8 atoms, 432 k-points): from 12 s (bands at 300 k-points) to 34 s (bands at 1,827 k-points) on 16 vCPUs (AMD EPYC), summing to 2.2 min.", "BoltzTraP2, band interpolation and Boltzmann transport, 5 runs (8 atoms, 6 bands): from 3 s (120 irreducible k-points) to 25 s (1,827 irreducible k-points) on 4 vCPUs (AMD EPYC), summing to 44 s.", "Together these used 41 vCPU-minutes."]}}